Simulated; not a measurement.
{"formula": "K3NaCe2S6", "space_group": "C2/m", "property": "effective masses", "method": {"name": "r²SCAN+rVV10 without spin–orbit coupling or phonons, as the bare bands' conductivity masses, averaged over each edge's carriers at 300 K", "program": "The DFT code and BoltzTraP2 26.3.1"}, "notes": ["A carrier's mass is the harmonic mean over directions.", "The distance to the next band is the least at one k-point, among the states within 0.1 eV of the edge.", "A density-of-states mass gives the effective density of states at 300 K, and can lie under the conductivity mass where a band isn't parabolic.", "Values are capped at 50 mₑ. A heavier mass is only rough, and the interpolation's noise can make it far too light.", "Coordinates of k are in the reciprocal axes of the conventional cell.", "The remaining notes are on the crystal's structure and ground state.", "r²SCAN leaves the 4f electron of trivalent Ce at the Fermi level, which can make an insulator a metal. A partly filled 4f shell has several states in r²SCAN, and a calculation can end in one that is up to 0.1 eV per atom above the lowest.", "The gap in r²SCAN+rVV10 is typically 20 to 30% too narrow, by our tests."], "caution": "Some of these results are doubtful; see the notes after them.", "values": {"electron_mass_mₑ": "over 50", "electron_masses_by_direction_mₑ": {"along a": "over 50", "along b": "over 50", "normal to the ab plane": "over 50"}, "electron_density_of_states_mass_mₑ": 25, "effective_density_of_conduction_states_at_300_K_per_cm3": 3.2e+21, "conduction_bottom_at": "zone-boundary point k = (0, 0, 0.5)", "distance_to_the_next_conduction_band_eV": 0.0, "hole_mass_mₑ": 4.1, "hole_masses_by_direction_mₑ": {"along a": 2.8, "along b": 3.1, "normal to the ab plane": 22}, "hole_density_of_states_mass_mₑ": 13, "effective_density_of_valence_states_at_300_K_per_cm3": 1.2e+21, "valence_top_at": "zone-boundary point k = (0.5, 0.5, 0)", "distance_to_the_next_valence_band_eV": 0.0}, "structure": {"cell": {"a": 7.139, "b": 12.357, "c": 7.584, "beta": 108.17}, "sites": [["K", "2a", 0, 0, 0], ["K", "4g", 0, 0.3424, 0], ["Na", "2d", 0, 0.5, 0.5], ["Ce", "4h", 0, 0.1674, 0.5], ["S", "4i", 0.2131, 0, 0.7033], ["S", "8j", 0.2476, 0.3216, 0.7073]], "relaxed_in": "r²SCAN+rVV10", "starting_structure": "a calculated one from the Alexandria database"}, "ground_state": {"method": "r²SCAN+rVV10", "program": "dft", "energy_above_hull_meV_per_atom": 0, "magnetic_order": "none"}, "notes_on_the_results": {"notes": ["Electrons, whose edge lies at the zone-boundary point k = (0, 0, 0.5): 67 mₑ along a, 68 along b and 1700 normal to the ab plane, with a harmonic mean of 99. Their density-of-states mass, with all bands and valleys, is 25.5 mₑ. At the edge's own wavevector, the next band lies 0.07 eV higher. Among the states within 0.1 eV of the edge, that vertical distance falls to zero.", "The conduction band may be cerium's 4f, which r²SCAN misplaces.", "A check of the slopes at some points suggests that the interpolation makes the holes about 8% too heavy.", "The remaining notes are on the crystal's structure and ground state.", "Its Ce comes out tetravalent, with no moment, which is doubtful in a compound without N, O, F or Cl: in our tests Ce was trivalent in all 30 such compounds that had a gap and a measured structure, though most of their formulas ask for that. So the real crystal, if it exists, may have moments on Ce, and then a narrower gap or none, whatever the method's usual error."], "on_the_method": {"known_error": "We have no test on bands as narrow as its electrons' and holes', whose masses depend strongly on the functional, and whose real carriers often hop as small polarons."}}, "run_times": {"this_property": ["r²SCAN+rVV10 single point with band energies, 5 runs (12 atoms, 30 k-points): from 6 s (bands at 55 k-points) to 21 s (bands at 286 k-points) on 16 vCPUs, summing to 82 s.", "r²SCAN+rVV10 single point with band energies (12 atoms, 30 k-points, bands at 1 k-point): 14 s on 4 vCPUs (Intel Xeon).", "BoltzTraP2, band interpolation and Boltzmann transport (12 atoms, 21 bands, 574 irreducible k-points): 9 s on 4 vCPUs (Intel Xeon).", "Together these used 23 vCPU-minutes."]}}